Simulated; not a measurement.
{"formula": "CaSb2S4", "space_group": "C2", "property": "dielectric response", "method": {"name": "r²SCAN perturbation theory for the field, and r²SCAN+rVV10 finite displacements for the vibrations, at 0 K", "program": "dft", "known_error": "In our tests against measurements, in r²SCAN, electronic permittivities of main-group and closed-shell compounds were typically 4% too high (65 crystals), and static ones from 20 to 40 were 16% off (20, mostly measured at room temperature)."}, "notes": ["The indices and the reflectance, at normal incidence, hold well below the gap and above the vibrations, and the polarisability is by Clausius and Mossotti's relation. A single permittivity is a mean over directions, and the single index and the reflectance follow from the mean electronic permittivity. The principal indices are listed lowest first, and the birefringence is their spread.", "Tensors have x along a and y in the plane of a and b, and a Born tensor is that of the atom at its site's listed position, with a row for each direction of the field. An element's sites are numbered in the structure's order.", "The listed frequencies are harmonic, at Γ and transverse, with each degenerate set given once. Stability away from Γ wasn't calculated.", "The static permittivity is for a cell that keeps its shape, so it leaves out any part from a piezoelectric strain.", "The values leave out spin–orbit coupling.", "The remaining notes are on the crystal's structure and ground state.", "The gap in r²SCAN+rVV10 is typically 20 to 30% too narrow, by our tests."], "structure": {"cell": {"a": 12.26, "b": 9.383, "c": 8.591, "beta": 134.21}, "sites": [["Ca", "2a", 0, 0, 0], ["Ca", "2b", 0, 0.1527, 0.5], ["Sb", "4c", 0.0034, 0.4958, 0.7312], ["Sb", "4c", 0.2135, 0.8089, 0.6983], ["S", "4c", 0.0356, 0.8762, 0.7305], ["S", "4c", 0.0602, 0.2479, 0.8652], ["S", "4c", 0.1932, 0.4167, 0.6494], ["S", "4c", 0.193, 0.5497, 0.2411]], "relaxed_in": "r²SCAN+rVV10", "starting_structure": "a calculated one from the Alexandria database"}, "values": {"static_permittivity": 31.1, "electronic_permittivity": 7.21, "ionic_permittivity": 23.9, "refractive_index": 2.68, "principal_refractive_indices": [2.397, 2.811, 2.823], "birefringence": 0.426, "reflectance_below_the_gap": 0.209, "electronic_polarisability_Å3_per_formula_unit": 28.5, "static_permittivity_tensor": [[38.2, 0, -4.8], [0, 12.4, 0], [-4.8, 0, 42.6]], "electronic_permittivity_tensor": [[7.94, 0, 0.03], [0, 5.75, 0], [0.03, 0, 7.93]], "born_charges_e": [{"site": "Ca1", "mean": 3.13, "tensor": [[3.19, 0, -0.04], [0, 2.99, 0], [-0.06, 0, 3.21]]}, {"site": "Ca2", "mean": 2.54, "tensor": [[2.25, 0, 0.42], [0, 3.18, 0], [-0.43, 0, 2.2]]}, {"site": "Sb1", "mean": 3.61, "tensor": [[4.91, -0.92, -1.34], [0.07, 2.07, -0.4], [-1.19, -0.59, 3.84]]}, {"site": "Sb2", "mean": 3.41, "tensor": [[3.51, 0.71, 1.36], [0.28, 1.74, -0.07], [1.37, -0.85, 4.97]]}, {"site": "S1", "mean": -2.51, "tensor": [[-2.93, 0.24, -0.16], [0.1, -1.66, -0.19], [-0.46, -0.42, -2.95]]}, {"site": "S2", "mean": -2.53, "tensor": [[-1.57, -0.27, -0.24], [-0.15, -2.28, 0.2], [0.24, 0.65, -3.74]]}, {"site": "S3", "mean": -2.57, "tensor": [[-3.0, 0.06, 0.4], [-0.16, -1.5, -0.27], [0, -0.03, -3.21]]}, {"site": "S4", "mean": -2.24, "tensor": [[-3.64, 0.61, -0.2], [0.06, -1.46, -0.05], [0.28, 0.17, -1.61]]}], "infrared_active_frequencies_cm-1": [42, 59, 63, 69, 70, 76, 79, 89, 95, 101, 103, 110, 124, 124, 129, 145, 149, 151, 164, 168, 170, 182, 186, 201, 202, 208, 209, 241, 251, 254, 268, 287, 303, 311, 319, 332, 339, 341, 347], "permittivity_that_each_adds": [0.06, 1.87, 7.08, 0.27, 0.28, 2.3, 0.03, 2.76, 0.0, 0.33, 0.93, 0.01, 0.29, 1.41, 0.21, 0.88, 1.06, 0.57, 0.09, 0.1, 0.22, 0.12, 0.26, 0.22, 0.09, 0.01, 0.88, 0.39, 0.13, 0.06, 0.0, 0.34, 0.09, 0.27, 0.0, 0.08, 0.01, 0.03, 0.1], "other_optical_frequencies_cm-1": [], "highest_polar_longitudinal_frequency_cm-1": 361}, "ground_state": {"method": "r²SCAN+rVV10", "program": "dft", "energy_above_hull_meV_per_atom": 69, "magnetic_order": "none"}, "notes_on_the_results": {"notes": ["Of the 23.9 that the ions add to the mean permittivity, 7.08 comes from the vibration at 63 cm⁻¹ (kinetic energy 59% Sb and 40% S), 2.76 from that at 89 cm⁻¹ (65% S, 25% Sb and 10% Ca) and 2.30 from that at 76 cm⁻¹ (73% Sb and 19% S). The lowest vibration that adds 0.1 or more is at 59 cm⁻¹ (82% Sb and 16% S), and adds 1.87. The polar vibrations' mean frequency, weighted by what each adds and taken over inverse squares, is 81 cm⁻¹.", "The lowest optical vibration's kinetic energy is 92% Sb, and the highest one's 83% S and 17% Sb.", "The remaining notes are on the crystal's structure and ground state.", "The crystal's relaxation began in space group P1 with 14 atoms in the primitive cell, and ended within 0.03 Å of the higher symmetry of space group C2."]}, "run_times": {"this_property": ["r²SCAN+rVV10 finite-difference Γ-point phonons with their ground state (14 atoms, 4×4×4 k-mesh): 9.2 min on 16 vCPUs (Intel Xeon).", "r²SCAN DFPT permittivity and Born charges with their ground state (14 atoms, 4×4×4 k-mesh, further k-points of its own for the field's response): 59 s on 16 vCPUs (AMD EPYC).", "Together these used 2.7 vCPU-hours."]}}